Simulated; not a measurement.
{"formula": "K2NaPbF8", "space_group": "P2/m", "property": "band gap", "method": {"name": "HSE06, without phonons or spin–orbit coupling, but for the values that name the coupling", "program": "dft", "known_error": "We have no test on such magnets, and in our tests on 44 magnetic insulators of 3d metals HSE06 missed the measured gap by 0.7 eV on average."}, "notes": ["That is with the moments along c, and is only an estimate, since a magnet's band edges may be other states in the two methods.", "Coordinates of k are in the reciprocal axes of the conventional cell.", "The remaining notes are on the crystal's structure and ground state.", "r²SCAN can choose the wrong magnetic order, or give one to a crystal that really has none."], "caution": "The crystal's structure or ground state is in some doubt; see the notes after the results.", "values": {"band_gap_eV": 4.07, "gap_type": "direct", "valence_top_at": "zone-boundary point k = (0, 0, 0.5)", "conduction_bottom_at": "zone-boundary point k = (0, 0, 0.5)", "least_direct_gap_eV": 4.07, "band_gap_with_spin_orbit_eV": 4.07, "sizes_of_the_largest_moments_within_atomic_spheres_μB": {"F": 0.48}}, "structure": {"cell": {"a": 4.466, "b": 7.533, "c": 5.789, "beta": 96.04}, "sites": [["K", "2i", 0, 0.248, 0], ["Na", "1g", 0.5, 0, 0.5], ["Pb", "1h", 0.5, 0.5, 0.5], ["F", "2m", 0.0175, 0, 0.3332], ["F", "2n", 0.0838, 0.5, 0.2984], ["F", "4o", 0.4387, 0.2863, 0.7236]], "relaxed_in": "r²SCAN", "starting_structure": "a calculated one from the Alexandria database"}, "ground_state": {"method": "r²SCAN", "program": "dft", "energy_above_hull_meV_per_atom": 52, "band_gap_eV": 2.17, "band_gap_with_spin_orbit_eV": 2.16, "magnetic_order": "ferromagnetic", "kind_of_order_is_decided_in_this_method": false}, "notes_on_the_results": {"notes": ["Both edges belong to the minority spin.", "The valence bands are as high at a point near k = (0.2, 0.33, −0.2), to within 0.01 eV.", "Spin–orbit coupling doesn't change the gap in r²SCAN on this structure, and so is taken not to change HSE06's.", "The remaining notes are on the crystal's structure and ground state.", "The magnetic order is undecided, since the lowest states are too close to rank with confidence.", "The gap depends on the order: in r²SCAN and on the same k-points, another state, with opposed spins and no net moment, has a gap that is 0.08 eV wider."]}, "run_times": {"this_property": ["HSE06 single point with band energies (12 atoms, 45 k-points, bands at 10 k-points, spin-polarised): 40 s on 16 vCPUs (Intel Xeon)."]}}